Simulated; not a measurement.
{"formula": "FeSi2", "space_group": "Fm-3m", "property": "relaxed structure and formation energy", "method": {"name": "r²SCAN", "program": "dft", "known_error": "On magnetic metals in our tests, it missed measured formation enthalpies by 0.08 eV per atom and volumes by 2% on average."}, "notes": ["A learned potential took the relaxation's first steps, and DFT finished it. No distortion of lower symmetry was looked for, except any that an order of spins or orbitals brings, so the crystal may be unstable against one.", "The hull is built from a list of measured and predicted phases of these elements, in the same method. Most of those were relaxed by a learned potential and then loosely by DFT, which in a few left the potential's cell as it was.", "In our tests the cohesive energies of 22 transition metals missed by 0.4 eV per atom on average, and a compound carries its elements' errors in proportion.", "The states at the Fermi level are averaged over about 0.1 eV.", "The formation energy is relative to ferromagnetic bcc Fe and diamond Si.", "r²SCAN puts the magnetic metals Cr, Fe and Co too low in energy beside many of their compounds, so one that has been made can seem unstable, most of all where that element is among its competing phases. In our tests, the formation energies of CoSb, Co₂P, Zr₂Co, HfCo₂, FeGe, FeSi and Cr₃Si lay about 0.1 to 0.2 eV per atom above measured ones, but those of Pt's alloys with Cr or Fe (CrPt₃, FePt, FePt₃ and Fe₃Pt) lay about as far below.", "r²SCAN can give a metal moments that are too large, or that the real one lacks, and can choose the wrong order."], "caution": "Some of these results are doubtful; see the notes after them.", "values": {"formation_energy_eV_per_atom": -0.078, "energy_above_hull_meV_per_atom": 205, "cohesive_energy_eV_per_atom": 4.75, "band_gap_eV": 0.0, "states_at_fermi_level_per_eV_per_atom": 0.76, "unenhanced_sommerfeld_coefficient_mJ_per_K2_per_mol_of_atoms": 1.8, "density_g_per_cm3": 4.8, "volume_Å3_per_atom": 12.91, "magnetic_order": "antiferromagnetic", "kind_of_order_is_decided_in_this_method": true, "net_moment_μB_per_formula_unit": 0.0, "dimensions_of_bonding": 3, "is_polar": false, "nearest_neighbours_Å": {"Fe–Si": 2.33}, "neighbours": {"Fe": "8 Si at 2.33 Å [cube]", "Si": "4 Fe at 2.33 Å and 6 Si at 2.69 Å"}, "shortest_distances_of_other_pairs_Å": {"Fe–Fe": 3.8}, "lowest_mixture_of_other_formulas": [{"formula": "FeSi", "space_group": "P2_13", "share_of_atoms": 0.667, "formation_energy_eV_per_atom": -0.276, "structure_is_from": "the Materials Project"}, {"formula": "Si", "share_of_atoms": 0.333}], "energy_above_that_mixture_meV_per_atom": 105}, "measured": ["Measured on FeSi2 (β, orthorhombic, Cmce): band gap 0.87 eV (298 K, direct).", "Measured on FeSi2 (orthorhombic β, Cmce): band gap 0.85 eV (298 K, direct).", "Measured on FeSi2 (beta (orthorhombic), Cmce): band gap 0.81 eV (single crystal, 4 K, optical transmission).", "Measured on FeSi2 (β, orthorhombic, Cmce): density 4.93 g/cm³ (X-ray).", "Measured on FeSi2 (β, Cmce): density 4.94 g/cm³ (X-ray).", "Measured on FeSi2 (Cmce): density 4.93 g/cm³ (298 K, pycnometric).", "Measured on FeSi2 (Cmce): formation enthalpy -18.6 kcal/mol (298 K).", "Measured on FeSi2 (β-lebeauite, Cmce): formation enthalpy -19.4 kcal/mol (298 K).", "Measured on FeSi2 (β, Cmce): formation enthalpy -81.2 kJ/mol.", "Measured on FeSi2 (P4/mmm): volume 12.88 Å³/atom (diffraction)."], "structure": {"cell": {"a": 5.37}, "sites": [["Fe", "4a", 0, 0, 0], ["Si", "8c", 0.25, 0.25, 0.25]], "relaxed_in": "r²SCAN", "before_relaxation": {"source": "a calculated one from the Materials Cloud three-dimensional crystals database, as copied in the data set Massive Atomic Diversity", "space_group": "Fm-3m", "cell": {"a": 5.34}, "sites": [["Fe", "4a", 0, 0, 0], ["Si", "8c", 0.25, 0.25, 0.25]]}}, "notes_on_the_results": {"notes": ["The crystal lies 205 meV per atom above another structure of this formula, a measured one (COD 2106045) in space group Cmce. That structure has a formation energy of −0.284 eV per atom and 12.2 Å³ per atom, and is listed with 24 atoms in its primitive cell. On its own mesh of k-points, that structure's gap is 0.9 eV in r²SCAN (a full calculation, which looks between those k-points, may find it up to 1 eV narrower, or closed).", "The relaxed crystal is itself among the listed phases, one built by analogy with a form of NiSi₂.", "In its magnetic order, a distortion strains the crystal by up to 0.2%, which is averaged out in the structure that is given."]}, "run_times": {"relaxation_and_ground_state": ["r²SCAN single point, 13 runs: from 1 s (3 atoms, 11×11×11 k-mesh, light settings) to 17 s (12 atoms, 432 k-points, spin-polarised, light settings) on 4 vCPUs, summing to 1.8 min.", "r²SCAN single point (6 atoms, 2,916 k-points, spin-polarised): 26 s on 16 vCPUs (Intel Xeon).", "r²SCAN relaxation, with its SCF unconverged, 2 runs (3 atoms, 1,024 k-points, spin-polarised): 19 s and 27 s (3 steps) on 4 vCPUs (AMD EPYC).", "r²SCAN relaxation, 7 runs (spin-polarised): from 10 s (3 atoms, 5,488 k-points, 5 steps) to 28 s (3 atoms, 1,024 k-points, 10 steps) on 16 vCPUs, summing to 2.1 min.", "r²SCAN single point with band energies (6 atoms, 2,916 k-points, bands at 300 k-points, spin-polarised): 19 s on 16 vCPUs (Intel Xeon).", "Together these used 57 vCPU-minutes."]}}